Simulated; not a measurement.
{"formula": "TiVFe4", "space_group": "F-43m", "property": "optical response and colour of a metal", "method": {"name": "r²SCAN", "program": "dft", "known_error": "In our tests on 21 metals, its reflectance near 633 nm missed the measured one by 4 percentage points in the median, but by 19 to 28 in copper, TiN and AuAl₂, and in an earlier test by 38 in VN."}, "notes": ["The spectrum is that of independent particles, without local fields or spin–orbit coupling. The free electrons' damping isn't calculated, but taken as 0.1 eV. The transitions between bands are smeared by 0.1 eV, and their lifetimes, which would smooth peaks and dips, are left out.", "A reflectance is a flat surface's at normal incidence, and the colour is that of its mirror reflection in daylight. They and ε are means over polarisations. The film is free-standing and has that mean ε, and the sunlight is AM1.5G. The sphere is far smaller than the wavelength, and a value for a range is a mean over photon energy.", "These are the figures of the magnetic order that is given, and can change much with that order. The plasma energy and colour can be far off if the moments are false.", "The lowest plasmon is taken as the first energy at which ε₁ rises through zero with an ε₂ under 2, or under 5 if that zero is sharp. The strongest peak of energy loss can lie far higher. Over 8 eV ε₁ often grazes zero, so the plasmon can be many eV wide, and another zero could have counted. Its energy hasn't been tested against measurement.", "The remaining notes are on the crystal's structure and ground state.", "r²SCAN puts the magnetic metals Cr, Fe and Co too low in energy beside many of their compounds, so one that has been made can seem unstable, most of all where that element is among its competing phases.", "r²SCAN can give a metal moments that are too large, or that the real one lacks, and can choose the wrong order."], "structure": {"cell": {"a": 6.774}, "sites": [["Ti", "4a", 0, 0, 0], ["V", "4c", 0.25, 0.25, 0.25], ["Fe", "16e", 0.6248, 0.6248, 0.6248]], "relaxed_in": "r²SCAN", "starting_structure": "a calculated one from the Alexandria database"}, "values": {"unscreened_plasma_energy_of_free_electrons_eV": 3.49, "lowest_plasmon_eV": 9.54, "interband_onset_eV": null, "reflectance_percent": {"450 nm": 53, "550 nm": 62, "633 nm": 65, "650 nm": 64}, "permittivity_at_633_nm": {"ε1": -6.4, "ε2": 34}, "interband_ε2": {"0.5 eV": 70, "0.75 eV": 67, "1 eV": 34, "1.25 eV": 34, "1.5 eV": 41, "2 eV": 32, "3 eV": 16, "5 eV": 7.7}, "plasmonic_quality_−ε1/ε2_at_633_nm": 0.19, "colour_CIELAB": {"L*": 83, "a*": 2, "b*": 8, "C*": 8}, "sunlight_absorbed_by_an_opaque_piece_percent": 38, "daylight_through_a_10_nm_film_percent": 19, "absorption_of_a_small_sphere_in_water_um2_per_um3": {"400 to 700 nm": 13, "700 to 1350 nm": 3.6}, "mean_interband_ε2_from_800_to_2500_nm": 47}, "ground_state": {"method": "r²SCAN", "program": "dft", "energy_above_hull_meV_per_atom": 91, "magnetic_order": "ferrimagnetic"}, "notes_on_the_results": {"notes": ["The mean ε₁ first rises through zero at 0.59 eV, but with an ε₂ of 76 that is too damped to count as a plasmon. The lowest zero that is sharp, or has little loss, is the plasmon at 9.54 eV.", "Up to 8 eV, the mean ε₂ of the transitions between bands has a local peak of 4.5 at 7.3 eV. It is already over 1 at 0.3 eV, the lowest energy that is looked at, so no onset is given. A clear window, in which it stays under 1 just above the plasmon, is looked for only where the plasmon lies under 5 eV.", "The absorption of a small sphere of it in water has no strong, clear peak between 0.5 and 5 eV, but rises to 60 μm² per μm³ by 5 eV. The sphere's plasmon needs ε₁ near −3.5 and a small ε₂."]}, "run_times": {"this_property": ["r²SCAN single point with independent-particle optics (6 atoms, 11×11×11 k-mesh, 106 bands, k·p interpolation between the k-points, spin-polarised): 85 s on 4 vCPUs (AMD EPYC)."]}}